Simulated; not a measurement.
{"formula": "Ba2Pd4PtSb3", "space_group": "P-4m2", "property": "electric field gradients and quadrupole couplings", "method": {"name": "r²SCAN", "program": "our DFT code", "known_error": "These runs use's own PAW data, which differ from the ground state's."}, "notes": ["The gradients are for atoms at rest. Vzz is the tensor's principal value of largest size. A coupling is the size of eQVzz/h, for the isotope's tabulated quadrupole moment Q (Stone, IAEA, INDC(NDS)-0833, 2021). A site's number counts its element's sites in the structure's order.", "Spin–orbit coupling is left out, which can move the gradients at and beside Pt and Sb. In our tests it moved some heavy elements' by next to nothing, and Bi's in Bi₂Se₃ by over half.", "We haven't compared a gradient at Pt with measurement, so the known error doesn't cover it."], "structure": {"cell": {"a": 4.68, "c": 10.751}, "sites": [["Ba", "2g", 0, 0.5, 0.2583], ["Pd", "1a", 0, 0, 0], ["Pd", "1b", 0.5, 0.5, 0], ["Pd", "2g", 0, 0.5, 0.6261], ["Pt", "1c", 0.5, 0.5, 0.5], ["Sb", "1d", 0, 0, 0.5], ["Sb", "2g", 0, 0.5, 0.8757]], "relaxed_in": "r²SCAN", "starting_structure": "a calculated one from the Alexandria database"}, "values": {"sites": {"Ba": {"Vzz_1e21_V_per_m2": -0.76, "asymmetry": 0.34, "isotope": "137Ba", "quadrupole_coupling_size_MHz": 4.33, "highest_NQR_line_MHz": 2.2}, "Pd1": {"Vzz_1e21_V_per_m2": 2.61, "asymmetry": 0.0, "isotope": "105Pd", "quadrupole_coupling_size_MHz": 41.6, "highest_NQR_line_MHz": 12.5}, "Pd2": {"Vzz_1e21_V_per_m2": 3.26, "asymmetry": 0.0, "isotope": "105Pd", "quadrupole_coupling_size_MHz": 52.1, "highest_NQR_line_MHz": 15.6}, "Pd3": {"Vzz_1e21_V_per_m2": 1.49, "asymmetry": 0.7, "isotope": "105Pd", "quadrupole_coupling_size_MHz": 23.7, "highest_NQR_line_MHz": 6.6}, "Pt": {"Vzz_1e21_V_per_m2": 7.09, "asymmetry": 0.0, "Vzz_axis": "along c"}, "Sb1": {"Vzz_1e21_V_per_m2": -17.6, "asymmetry": 0.0, "isotope": "121Sb", "quadrupole_coupling_size_MHz": 231, "highest_NQR_line_MHz": 69.3}, "Sb2": {"Vzz_1e21_V_per_m2": 2.52, "asymmetry": 0.41, "isotope": "121Sb", "quadrupole_coupling_size_MHz": 33.1, "highest_NQR_line_MHz": 9.63}}}, "ground_state": {"method": "r²SCAN", "program": "our DFT code", "energy_above_hull_meV_per_atom": 69, "magnetic_order": "none"}, "notes_on_the_results": {"notes": ["By Löwdin's projections in our DFT code, Pt's d orbitals hold 9.19 electrons, and dxy + dx²−y² − (dxz + dyz)/2 − dz² is −0.05, with z along the axis of Vzz. These counts move charge from anions to cations, so they compare only between sites with like neighbours, and to about 0.03 electron. A positive imbalance makes Vzz more positive, but uneven p orbitals, which aren't counted, often outweigh it.", "The gradient at Pd1, Pd2, Pd3 and Pt is what is left of large parts that cancel. In our repeats of gradients over 0.3 × 10²¹ V/m² that passed our other checks, our DFT code's and VASP's sizes differed by over a quarter at 3 of 36 sites of Pd.", "At Ba, Pd1, Pd2, Pd3, Sb1 and Sb2, a coarser mesh of k-points may change the gradient by up to a quarter, or by 0.04 × 10²¹ V/m² where it is small."]}, "run_times": {"this_property": ["Our DFT code, r²SCAN single point with electric field gradients (10 atoms, 1,620 k-points): 2.5 min on 4 vCPUs (Intel Xeon).", "Our DFT code, r²SCAN single point with electric field gradients on a coarser k-mesh as a check (10 atoms, 768 k-points): 2.1 min on 4 vCPUs (Intel Xeon).", "Our DFT code, r²SCAN single point (10 atoms, 384 k-points): 52 s on 4 vCPUs (AMD EPYC).", "Together these used 22 vCPU-minutes."]}}